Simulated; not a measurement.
{"formula": "GeSiF6", "space_group": "Fmmm", "property": "orbital make-up of the electronic states", "method": {"name": "r²SCAN+rVV10, with Löwdin's projections of the states", "program": "our DFT code", "known_error": "In our tests on 61 crystals, our DFT code and VASP agreed within 0.05 eV on a centre and 1 point on a share nine times in ten, but another choice of orbitals often changes a share by 10 to 60% of itself, and typically moves a centre by 0.1 eV, or by 0.3 for an early metal's d and 0.7 for a metal's p."}, "notes": ["Our DFT code projects the states on free atoms' orbitals, made orthogonal by Löwdin's method, and our own script averages over energy, so counts and shares are approximate.", "A shell's centre is the mean energy of the middle 80% of its filled states, over all its element's atoms, and its marks are the means around their 10% and 90% points. Its count includes its share of the bonds, so a formally empty shell has one too.", "What a shell has below the lowest energy that is counted, as in the 2s bands of N, O and F, is left out, so its count can be short.", "Energies are from the valence-band top, and states are counted down to −12 eV, or −17 for Ge 4s. A shell may have gaps between its marks, so its centre is a mean and needn't be a level. Weight in a distant band can pull a mark far out, and the centre too.", "The shares of the highest filled and the lowest empty state are means over any states that are degenerate with them. Those within 0.3 eV can differ, since a flatter band nearby can outweigh that state.", "The rest of the states lies in shells that aren't named, such as most elements' outer s, or in no orbital, as between the atoms.", "The remaining notes are on the crystal's structure and ground state.", "The gap of a halide in r²SCAN+rVV10 is typically 25 to 35% too narrow, by our tests."], "values": {"filled_shells": {"Ge 4s": {"electrons_per_atom": 1.9, "centre_eV": -3.74, "lower_mark_eV": -8.1, "upper_mark_eV": -0.1}, "Ge 4p": {"electrons_per_atom": 0.7, "centre_eV": -4.64, "lower_mark_eV": -6.8, "upper_mark_eV": -2.9}, "Si 3p": {"electrons_per_atom": 0.6, "centre_eV": -5.62, "lower_mark_eV": -6.7, "upper_mark_eV": -4.1}, "F 2p": {"electrons_per_atom": 5.6, "centre_eV": -3.57, "lower_mark_eV": -6.3, "upper_mark_eV": -1.9}}, "shares_within_0.3_eV_of_the_valence_band_top_percent": {"F 2p": 53, "Ge 4s": 43, "Si 3p": 1, "the rest": 3}, "shares_within_0.3_eV_of_the_conduction_band_bottom_percent": {"Ge 4p": 86, "F 2p": 7, "Si 3p": 2, "the rest": 5}, "shares_of_the_highest_filled_state_percent": {"F 2p": 55, "Ge 4s": 43, "the rest": 2}, "shares_of_the_lowest_empty_state_percent": {"Ge 4p": 87, "Si 3p": 4, "F 2p": 3, "the rest": 7}}, "structure": {"cell": {"a": 6.348, "b": 7.787, "c": 10.04}, "sites": [["Ge", "4a", 0, 0, 0], ["Si", "4b", 0, 0, 0.5], ["F", "8h", 0, 0.2804, 0], ["F", "16n", 0.1901, 0, 0.3825]], "relaxed_in": "r²SCAN+rVV10", "starting_structure": "a calculated one from the Alexandria database"}, "ground_state": {"method": "r²SCAN+rVV10", "program": "our DFT code", "energy_above_hull_meV_per_atom": 121, "magnetic_order": "none"}, "run_times": {"this_property": ["Our DFT code, r²SCAN+rVV10 single point with density of states (8 atoms, 6×6×6 k-mesh, 13×13×13 k-mesh for the density of states): 10 s on 16 vCPUs (AMD EPYC)."]}}